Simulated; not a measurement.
{"formula": "CsBeVTe3", "space_group": "P2_1/m", "property": "magnetic ground state among collinear orders", "method": {"name": "r²SCAN+rVV10", "program": "dft", "known_error": "On insulators without a U in our tests, it told rightly whether a magnet has a net moment or is an antiferromagnet in 124 of 135, missed measured ordered moments by 0.4 μB on average, and gave an order to 9 of 22 that really have none. Its competing phases and elements may have used any of our builds. Put on one zero, their energies agreed within 0.13 meV per atom in nine of ten, but about one magnetic run in fifty ended in another state."}, "notes": ["The moments are spins alone, and a site's is that within a sphere whose radius is about 0.4 of its atom's shortest bond.", "A label such as Te1 counts that element's sites, in the structure's order.", "The values with spin–orbit coupling rest on a further run, with no atom moved and the spins started along c. All the others leave it out.", "Without a U, the gap in r²SCAN+rVV10 of a compound with moments on an open d shell can be several times too narrow.", "With spin–orbit coupling a gap in r²SCAN+rVV10 is usually too narrow, so it needn't be nearer the real one than the gap without."], "caution": "Some of these results are doubtful; see the notes after them.", "values": {"magnetic_order": "ferromagnetic", "kind_of_order_is_decided_in_this_method": false, "net_moment_μB_per_formula_unit": 2.0, "magnetisation_T": 0.12, "site_moments_μB": {"V": 2.08, "Te1": -0.05, "Te2": -0.15}, "with_spin_orbit": {"sizes_of_spin_moments_μB": {"V": 2.08}, "net_spin_moment_μB_per_formula_unit": 2.01}, "without_it_on_the_same_k_points": {"sizes_of_spin_moments_μB": {"V": 2.08}, "net_spin_moment_μB_per_formula_unit": 2.0}, "list_of_orders": [{"order": "spins opposed in none of the V–V pairs at 3.49 Å, none at 8.13 Å and all at 8.83 Å", "energy_meV_per_magnetic_atom": 0.0}, {"order": "parallel spins", "energy_meV_per_magnetic_atom": 0}, {"order": "spins opposed in none of the V–V pairs at 3.49 Å, all at 8.13 Å and all at 8.83 Å", "energy_meV_per_magnetic_atom": 3.0}, {"order": "spins opposed in none of the V–V pairs at 3.49 Å, all at 8.13 Å and none at 8.83 Å", "energy_meV_per_magnetic_atom": 3.1}, {"order": "spins opposed in all of the V–V pairs at 3.49 Å, none at 8.13 Å and none at 8.83 Å", "energy_meV_per_magnetic_atom": 218}]}, "structure": {"cell": {"a": 10.024, "b": 4.053, "c": 10.317, "beta": 116.68}, "sites": [["Cs", "2e", 0.2025, 0.25, 0.2416], ["Be", "2e", 0.0788, 0.25, 0.5971], ["V", "2e", 0.6428, 0.25, 0.1219], ["Te", "2e", 0.1509, 0.25, 0.8535], ["Te", "2e", 0.5217, 0.25, 0.835], ["Te", "2e", 0.8007, 0.25, 0.4467]], "relaxed_in": "r²SCAN+rVV10", "starting_structure": "a calculated one from the Alexandria database"}, "ground_state": {"method": "r²SCAN+rVV10", "program": "dft", "energy_above_hull_meV_per_atom": 17}, "notes_on_the_results": {"notes": ["By their coarse meshes of k-points, the list's energies can be several meV off.", "The magnetic order is undecided, since the lowest states are too close to rank with confidence. One of them has opposed spins and no net moment, and the values are for another.", "This is the lowest state found from 12 collinear starts. The list's distances and energies, per V, are from rougher runs with fewer k-points, on the structure relaxed from parallel spins. With the full k-points, and relaxed only where that promised a gain, the best other state lies within 0.1 meV per V of it. In the rougher runs, an opposed order at +3.0 meV per V has a gap in r²SCAN+rVV10 that is 0.25 eV wider than parallel spins'. The list leaves out further states, from +100 up. In the list, the state at +218 is a metal."]}}